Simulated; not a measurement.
{"material": "amorphous Si₀.₆Al₀.₄O₁.₈ on monolayer MoSe₂", "family": "amorphous insulators on monolayer channels", "design": {"channel": "MoSe2", "host": "Si", "guest": "Al", "share": 0.4, "nitrogen": 0}, "what": "one periodic stack of amorphous Si₀.₆Al₀.₄O₁.₈ and monolayer MoSe₂, with two interfaces", "formula": "Al20Mo12H8O94Se24Si30", "method": "A stack is periodic, with one perfect trigonal prismatic sheet of 12 formula units between the two faces of a film of the insulator. The film was melted and quenched alone by the learned potential PET-MAD, with every mass set to 25 u, and four hydrogens on each face, which extra anions balance (two H₂O in an oxide). Restraints kept it within 21 Å, the anions apart, and each hydrogen on an anion near its face. That potential, with D3's dispersion, laid the sheet on the film and set the stack's height. Then r²SCAN+rVV10 relaxed its atoms for up to about eight steps at Γ, and r²SCAN at one other k-point lined up the sheet and the film's middle by the potentials at their atoms. The insulator's edges are medians over 6 cells of the glass alone, which PET-MAD quenched and r²SCAN relaxed. They are from PBE0 with 1/ε∞ of exact exchange, in one snapshot of PET-MAD's zero-point and 300 K vibrations. The sheet is cut from the 2H crystal, as r²SCAN+rVV10 relaxes that. Its edges are the free sheet's in HSE06, each moved as spin–orbit coupling moves r²SCAN's. The code is our DFT code, but for the crystal, the spin–orbit shifts and the glass's ε∞, which are VASP's.", "check_against_measurements": {"summary": "This method failed its check, against 20 barriers for holes by photoemission on MoS₂ and WS₂ of one or more layers. A change of insulator was 1.31 eV off (root mean square), where 0.5 was allowed and predicting no change gives 1.28. The values were 1.0 eV off, and the worst, one each of TiO₂ and ZnO, 2.5 eV. Three changes of channel on silica were 0.95 eV off, against 0.57. Six conduction edges by internal photoemission were from 0.4 eV too low to 1.4 eV too high. These figures are from before hydrogen was tethered to the anions in the melt. The channel's gap, which the barrier for electrons subtracts, is unchecked, as are the density, the permittivity and the bonds.", "properties": {}}, "caveats": ["The barriers rest on the dipoles of the film's faces, which the potential and the assumed amount of hydrogen set, and the standard errors leave that out. The potential feels no long-range field, and nothing keeps a film unpolarised. So a stack's barriers are for the film's middle, between faces whose own can differ by 2 eV. An insulator that is grown on a sheet may meet it quite differently, and its screening of the sheet's gap isn't included.", "A stack has a gap if r²SCAN gives it over 0.3 eV at its one k-point. The others are averaged in, and the mean is unsound if they are the majority.", "By our own rule, a cell is partly crystallised if its cations' strongest Bragg peak is over half a perfect crystal's. Glassy ones have 0.15 to 0.4 of it, and some lie between.", "The hybrid's gaps of these glasses can miss those of real films by about 2 eV either way. Silica's is 9.9 eV against a measured 8.9 (Afanas'ev and Stesmans, 2000).", "The quick quench leaves defects in some films, such as molecules of water, or silicon with under four anions."], "this_stack": {"electron_barrier_ev": 1.641, "hole_barrier_ev": 5.263, "r2scan_gap_at_one_k_point_ev": 1.996}, "mean_of_all_stacks": {"electron_barrier_ev": 2.117, "hole_barrier_ev": 4.793, "percent_with_a_gap": 100.0}, "partly_crystallised": false, "strongest_bragg_peak_of_the_cations": 0.175, "closest_pair_across_without_hydrogen": {"atoms": "Se–O", "angstrom": 2.98}, "hydrogens_on_no_anion": 0, "oxygens_with_two_or_more_hydrogens": 0, "silicons_with_under_four_anions": 0, "quench_ps": 13.8, "structure_from_learned_potential": {"lattice_angstrom": [[11.46, 0.0, 0.0], [-5.73, 9.924, 0.0], [0.0, 0.0, 27.45]], "sites_fractional": [["Mo", 0.1696, 0.6686, 0.0538], ["Se", 0.8359, 0.3348, 0.9941], ["Se", 0.837, 0.3367, 0.115], ["Mo", 0.3355, 0.0013, 0.0543], ["Se", 0.0025, 0.6686, 0.9937], ["Se", 0.0033, 0.6687, 0.1144], ["Mo", 0.1699, 0.1686, 0.0544], ["Se", 0.8348, 0.8349, 0.9945], ["Se", 0.8349, 0.8333, 0.1147], ["Mo", 0.3353, 0.5012, 0.0533], ["Se", 0.0025, 0.1683, 0.9944], ["Se", 0.0042, 0.1697, 0.1152], ["Mo", 0.5021, 0.8357, 0.0537], ["Se", 0.1681, 0.5014, 0.9935], ["Se", 0.1706, 0.5028, 0.1141], ["Mo", 0.5017, 0.3343, 0.054], ["Se", 0.1692, 0.0016, 0.9939], ["Se", 0.1689, 0.0016, 0.1147], ["Mo", 0.6677, 0.6674, 0.0541], ["Se", 0.3357, 0.334, 0.9935], ["Se", 0.3361, 0.3359, 0.1143], ["Mo", 0.8373, 0.0023, 0.0554], ["Se", 0.5027, 0.6693, 0.9932], ["Se", 0.4997, 0.668, 0.113], ["Mo", 0.6697, 0.1696, 0.0553], ["Se", 0.3359, 0.8358, 0.9934], ["Se", 0.3357, 0.8349, 0.1143], ["Mo", 0.8365, 0.5019, 0.0541], ["Se", 0.5029, 0.1672, 0.9941], ["Se", 0.5009, 0.1682, 0.1149], ["Mo", 0.0026, 0.8349, 0.0542], ["Se", 0.6694, 0.5014, 0.9937], ["Se", 0.6684, 0.5005, 0.1139], ["Mo", 0.0032, 0.3358, 0.0545], ["Se", 0.673, 0.005, 0.9961], ["Se", 0.6682, 0.001, 0.1153], ["O", 0.3994, 0.1541, 0.4909], ["Si", 0.3556, 0.5853, 0.5843], ["O", 0.9532, 0.9631, 0.8915], ["Al", 0.8421, 0.8902, 0.8415], ["O", 0.0615, 0.6904, 0.4082], ["Si", 0.8774, 0.7023, 0.7773], ["Si", 0.0267, 0.988, 0.7531], ["O", 0.8048, 0.5851, 0.486], ["O", 0.0969, 0.7685, 0.5854], ["O", 0.5873, 0.2623, 0.7766], ["O", 0.0737, 0.5168, 0.8363], ["Si", 0.4466, 0.5499, 0.4873], ["Si", 0.6656, 0.0613, 0.6774], ["O", 0.1534, 0.1474, 0.232], ["O", 0.5609, 0.1198, 0.6866], ["Si", 0.2277, 0.1424, 0.6852], ["Al", 0.4707, 0.4813, 0.3116], ["O", 0.8284, 0.4398, 0.4107], ["O", 0.2823, 0.1489, 0.3115], ["O", 0.2943, 0.5957, 0.7846], ["O", 0.3598, 0.0324, 0.6101], ["O", 0.9978, 0.0275, 0.8076], ["O", 0.1564, 0.4587, 0.6633], ["O", 0.4358, 0.7613, 0.3155], ["Al", 0.9591, 0.7258, 0.2951], ["O", 0.5505, 0.3818, 0.3317], ["O", 0.6045, 0.644, 0.3024], ["O", 0.3588, 0.3774, 0.2673], ["O", 0.1481, 0.3331, 0.4017], ["Al", 0.3302, 0.9665, 0.4097], ["O", 0.507, 0.851, 0.7628], ["O", 0.717, 0.8416, 0.3753], ["O", 0.1659, 0.02, 0.5433], ["Al", 0.9132, 0.901, 0.659], ["O", 0.3576, 0.2532, 0.4104], ["O", 0.1613, 0.644, 0.4908], ["O", 0.9184, 0.5884, 0.7839], ["O", 0.8448, 0.5337, 0.6078], ["Si", 0.5549, 0.081, 0.3322], ["Si", 0.1676, 0.3463, 0.6311], ["Al", 0.5511, 0.0409, 0.8749], ["Si", 0.196, 0.6135, 0.6583], ["O", 0.8301, 0.3425, 0.8142], ["Al", 0.466, 0.1388, 0.7397], ["O", 0.597, 0.3709, 0.4469], ["Al", 0.0629, 0.8566, 0.4037], ["O", 0.8962, 0.5478, 0.3213], ["O", 0.7108, 0.7779, 0.6634], ["Si", 0.2817, 0.9304, 0.8242], ["O", 0.3158, 0.708, 0.6919], ["O", 0.4348, 0.0314, 0.2935], ["Al", 0.7588, 0.0178, 0.3852], ["Al", 0.7874, 0.2749, 0.3888], ["O", 0.3067, 0.9005, 0.5237], ["O", 0.2165, 0.268, 0.6664], ["Al", 0.2072, 0.7381, 0.5454], ["O", 0.4671, 0.6548, 0.6256], ["Si", 0.2694, 0.4877, 0.3956], ["O", 0.0639, 0.6267, 0.6612], ["O", 0.8329, 0.0585, 0.5352], ["O", 0.728, 0.0587, 0.7298], ["O", 0.2869, 0.4272, 0.5912], ["O", 0.5878, 0.927, 0.9018], ["Si", 0.7064, 0.7236, 0.2545], ["Si", 0.6514, 0.9675, 0.7779], ["O", 0.1154, 0.2634, 0.3095], ["O", 0.6231, 0.2177, 0.8752], ["O", 0.1215, 0.8317, 0.2754], ["O", 0.6331, 0.5213, 0.6609], ["Si", 0.0892, 0.0422, 0.859], ["O", 0.0372, 0.2631, 0.5998], ["O", 0.3822, 0.9682, 0.869], ["Al", 0.8798, 0.1349, 0.5943], ["Al", 0.7139, 0.4098, 0.3064], ["Al", 0.6057, 0.8183, 0.3165], ["Al", 0.9884, 0.53, 0.3729], ["O", 0.4042, 0.6196, 0.5293], ["O", 0.9304, 0.7631, 0.6502], ["O", 0.0092, 0.8392, 0.7572], ["O", 0.1682, 0.9661, 0.845], ["O", 0.1313, 0.0127, 0.65], ["Al", 0.4175, 0.2272, 0.3567], ["O", 0.575, 0.9082, 0.6561], ["Al", 0.4094, 0.6895, 0.7398], ["O", 0.7717, 0.1452, 0.6356], ["O", 0.6187, 0.6599, 0.2055], ["Si", 0.9267, 0.4995, 0.8286], ["O", 0.6561, 0.5538, 0.5653], ["Si", 0.1953, 0.6894, 0.4351], ["O", 0.3884, 0.1868, 0.6898], ["O", 0.2104, 0.9329, 0.3639], ["Al", 0.2549, 0.9692, 0.3016], ["Si", 0.6809, 0.4771, 0.6119], ["Si", 0.8039, 0.9159, 0.5556], ["O", 0.4727, 0.105, 0.3802], ["O", 0.9541, 0.3506, 0.3604], ["O", 0.7578, 0.6573, 0.738], ["O", 0.2496, 0.6474, 0.5939], ["O", 0.7341, 0.13, 0.4194], ["O", 0.7241, 0.8687, 0.2682], ["O", 0.3482, 0.0095, 0.7742], ["O", 0.9336, 0.7995, 0.3487], ["O", 0.6853, 0.2455, 0.333], ["O", 0.365, 0.56, 0.4413], ["O", 0.8909, 0.9781, 0.6072], ["O", 0.4062, 0.3931, 0.4934], ["O", 0.8311, 0.7371, 0.8285], ["O", 0.1751, 0.5672, 0.3948], ["Si", 0.7385, 0.5051, 0.436], ["Si", 0.9776, 0.6689, 0.6266], ["O", 0.6358, 0.0774, 0.8132], ["O", 0.2116, 0.7693, 0.8156], ["O", 0.5117, 0.6213, 0.7215], ["O", 0.8328, 0.804, 0.5313], ["O", 0.8756, 0.5388, 0.8782], ["Si", 0.4364, 0.2915, 0.4618], ["Si", 0.2257, 0.239, 0.2795], ["O", 0.6093, 0.6392, 0.4828], ["O", 0.191, 0.1972, 0.8739], ["Al", 0.1914, 0.9616, 0.599], ["O", 0.6955, 0.403, 0.245], ["O", 0.6487, 0.8327, 0.5744], ["Si", 0.2273, 0.6386, 0.8265], ["O", 0.1996, 0.9541, 0.4503], ["O", 0.5953, 0.3167, 0.609], ["O", 0.9266, 0.9851, 0.7123], ["O", 0.7295, 0.6091, 0.3972], ["Si", 0.6013, 0.799, 0.6304], ["O", 0.3619, 0.5004, 0.3509], ["O", 0.92, 0.8517, 0.4319], ["O", 0.178, 0.1049, 0.7408], ["Si", 0.2654, 0.0093, 0.5057], ["O", 0.73, 0.9146, 0.8101], ["Si", 0.036, 0.2582, 0.3592], ["O", 0.3351, 0.8228, 0.4236], ["O", 0.6316, 0.9932, 0.3384], ["O", 0.3166, 0.6637, 0.8772], ["Si", 0.8141, 0.7743, 0.3887], ["Si", 0.6452, 0.6352, 0.699], ["Si", 0.7284, 0.6473, 0.5185], ["O", 0.8342, 0.7023, 0.2548], ["Si", 0.6713, 0.2407, 0.8189], ["Al", 0.4838, 0.1691, 0.6384], ["O", 0.9259, 0.1061, 0.3687], ["H", 0.0566, 0.094, 0.2322], ["H", 0.3748, 0.6695, 0.3069], ["H", 0.7657, 0.4706, 0.2251], ["H", 0.6221, 0.5859, 0.1903], ["H", 0.5065, 0.84, 0.9005], ["H", 0.8516, 0.6078, 0.8727], ["H", 0.15, 0.252, 0.8784], ["H", 0.3674, 0.618, 0.8744]]}, "structure_after_r2scan": {"lattice_angstrom": [[11.46, 0.0, 0.0], [-5.73, 9.924, 0.0], [0.0, 0.0, 27.45]], "sites_fractional": [["Mo", 0.1491, 0.6997, 0.0522], ["Se", 0.8157, 0.365, 0.992], ["Se", 0.8172, 0.3677, 0.1136], ["Mo", 0.3163, 0.0322, 0.0527], ["Se", 0.9828, 0.6999, 0.9913], ["Se", 0.9829, 0.6997, 0.1129], ["Mo", 0.1494, 0.1992, 0.0523], ["Se", 0.8134, 0.8652, 0.9923], ["Se", 0.8151, 0.8651, 0.1133], ["Mo", 0.3152, 0.5324, 0.0523], ["Se", 0.9821, 0.1988, 0.9921], ["Se", 0.9831, 0.1988, 0.1133], ["Mo", 0.4822, 0.8666, 0.0524], ["Se", 0.1477, 0.5318, 0.9918], ["Se", 0.1494, 0.5332, 0.113], ["Mo", 0.481, 0.3643, 0.0522], ["Se", 0.1495, 0.0316, 0.9922], ["Se", 0.1483, 0.0315, 0.1127], ["Mo", 0.6481, 0.6993, 0.0527], ["Se", 0.3155, 0.3659, 0.9916], ["Se", 0.3156, 0.366, 0.113], ["Mo", 0.8157, 0.0325, 0.0529], ["Se", 0.4821, 0.6996, 0.992], ["Se", 0.481, 0.6996, 0.1127], ["Mo", 0.6493, 0.2013, 0.0536], ["Se", 0.316, 0.8661, 0.9916], ["Se", 0.3156, 0.8654, 0.1131], ["Mo", 0.8178, 0.5329, 0.0521], ["Se", 0.4827, 0.1986, 0.992], ["Se", 0.481, 0.1991, 0.1136], ["Mo", 0.9811, 0.8651, 0.0522], ["Se", 0.6493, 0.5324, 0.9919], ["Se", 0.6494, 0.5306, 0.1115], ["Mo", 0.9823, 0.3656, 0.0529], ["Se", 0.6499, 0.0366, 0.9932], ["Se", 0.6488, 0.0328, 0.1136], ["O", 0.4021, 0.1464, 0.49], ["Si", 0.3594, 0.5771, 0.585], ["O", 0.9586, 0.9485, 0.8934], ["Al", 0.8469, 0.88, 0.8437], ["O", 0.0659, 0.6859, 0.4068], ["Si", 0.8829, 0.6937, 0.7792], ["Si", 0.0342, 0.9797, 0.7558], ["O", 0.8081, 0.5774, 0.486], ["O", 0.103, 0.762, 0.5859], ["O", 0.5898, 0.2445, 0.7796], ["O", 0.077, 0.5034, 0.8351], ["Si", 0.4508, 0.5427, 0.4878], ["Si", 0.6708, 0.0533, 0.6767], ["O", 0.1546, 0.1301, 0.2354], ["O", 0.5666, 0.1111, 0.6874], ["Si", 0.2346, 0.1349, 0.6875], ["Al", 0.4744, 0.479, 0.3107], ["O", 0.832, 0.4369, 0.4099], ["O", 0.2843, 0.1463, 0.3117], ["O", 0.2988, 0.5886, 0.7845], ["O", 0.367, 0.0283, 0.6103], ["O", 0.0088, 0.0184, 0.8106], ["O", 0.1631, 0.4519, 0.6639], ["O", 0.4356, 0.7568, 0.3195], ["Al", 0.9586, 0.7221, 0.2936], ["O", 0.5536, 0.3789, 0.3316], ["O", 0.6071, 0.643, 0.3037], ["O", 0.3623, 0.3748, 0.2669], ["O", 0.151, 0.3281, 0.4012], ["Al", 0.3331, 0.9642, 0.4099], ["O", 0.5171, 0.8449, 0.7611], ["O", 0.7201, 0.8385, 0.3765], ["O", 0.1711, 0.0134, 0.5446], ["Al", 0.9182, 0.8932, 0.6614], ["O", 0.3605, 0.2488, 0.4103], ["O", 0.1663, 0.6403, 0.4902], ["O", 0.9203, 0.5766, 0.7841], ["O", 0.8504, 0.5277, 0.6078], ["Si", 0.5574, 0.078, 0.3327], ["Si", 0.1752, 0.3385, 0.6328], ["Al", 0.5668, 0.0197, 0.8753], ["Si", 0.2013, 0.6064, 0.6593], ["O", 0.8347, 0.331, 0.814], ["Al", 0.4704, 0.1254, 0.7415], ["O", 0.6002, 0.3644, 0.4466], ["Al", 0.0656, 0.8522, 0.4033], ["O", 0.8956, 0.5429, 0.3201], ["O", 0.7162, 0.772, 0.6647], ["Si", 0.2903, 0.9186, 0.8255], ["O", 0.3223, 0.7024, 0.6919], ["O", 0.436, 0.0293, 0.2947], ["Al", 0.7635, 0.0154, 0.3846], ["Al", 0.7924, 0.2719, 0.3883], ["O", 0.3117, 0.8944, 0.5244], ["O", 0.2254, 0.262, 0.6683], ["Al", 0.2121, 0.7314, 0.5455], ["O", 0.4723, 0.6473, 0.6255], ["Si", 0.2734, 0.4824, 0.3957], ["O", 0.0682, 0.618, 0.6615], ["O", 0.8422, 0.0497, 0.536], ["O", 0.7381, 0.0506, 0.7277], ["O", 0.2921, 0.4192, 0.5921], ["O", 0.6114, 0.9049, 0.8965], ["Si", 0.706, 0.724, 0.2543], ["Si", 0.6638, 0.9577, 0.7759], ["O", 0.1221, 0.2662, 0.3084], ["O", 0.634, 0.1961, 0.8774], ["O", 0.124, 0.825, 0.2772], ["O", 0.6415, 0.5173, 0.6617], ["Si", 0.0971, 0.0294, 0.8625], ["O", 0.0442, 0.2527, 0.602], ["O", 0.3986, 0.9515, 0.8672], ["Al", 0.8866, 0.1265, 0.595], ["Al", 0.7151, 0.4051, 0.3052], ["Al", 0.605, 0.8119, 0.318], ["Al", 0.9897, 0.527, 0.3711], ["O", 0.4061, 0.6107, 0.5297], ["O", 0.9371, 0.757, 0.6508], ["O", 0.0157, 0.83, 0.7587], ["O", 0.182, 0.9591, 0.8482], ["O", 0.139, 0.0069, 0.6515], ["Al", 0.4201, 0.2242, 0.3562], ["O", 0.5787, 0.9007, 0.6551], ["Al", 0.4146, 0.6822, 0.7404], ["O", 0.7746, 0.137, 0.6341], ["O", 0.6106, 0.6583, 0.2076], ["Si", 0.9305, 0.4876, 0.8286], ["O", 0.6599, 0.5453, 0.5658], ["Si", 0.1999, 0.6855, 0.4343], ["O", 0.3948, 0.1775, 0.6916], ["O", 0.2137, 0.934, 0.3644], ["Al", 0.2559, 0.9669, 0.3015], ["Si", 0.6866, 0.4711, 0.6129], ["Si", 0.812, 0.9073, 0.557], ["O", 0.4767, 0.1029, 0.381], ["O", 0.9592, 0.3499, 0.3595], ["O", 0.7639, 0.6524, 0.7393], ["O", 0.2533, 0.6391, 0.5942], ["O", 0.7419, 0.1284, 0.4194], ["O", 0.7212, 0.8669, 0.2697], ["O", 0.3503, 0.9941, 0.774], ["O", 0.9349, 0.7933, 0.3488], ["O", 0.6884, 0.2418, 0.3331], ["O", 0.3709, 0.5524, 0.4413], ["O", 0.8966, 0.9694, 0.609], ["O", 0.411, 0.3862, 0.4942], ["O", 0.8376, 0.7272, 0.8305], ["O", 0.1815, 0.5634, 0.3949], ["Si", 0.741, 0.4995, 0.4356], ["Si", 0.9834, 0.6625, 0.6271], ["O", 0.6516, 0.0654, 0.8129], ["O", 0.2127, 0.757, 0.8164], ["O", 0.5147, 0.6122, 0.7212], ["O", 0.8399, 0.7952, 0.5323], ["O", 0.8801, 0.525, 0.8785], ["Si", 0.4396, 0.285, 0.4615], ["Si", 0.2295, 0.2358, 0.2788], ["O", 0.6137, 0.6336, 0.484], ["O", 0.197, 0.1833, 0.8787], ["Al", 0.1982, 0.9564, 0.6005], ["O", 0.6836, 0.3907, 0.2451], ["O", 0.6564, 0.8235, 0.5751], ["Si", 0.23, 0.6272, 0.8271], ["O", 0.2008, 0.9461, 0.4513], ["O", 0.6002, 0.3106, 0.6105], ["O", 0.9357, 0.9783, 0.7144], ["O", 0.7307, 0.6046, 0.3978], ["Si", 0.6066, 0.791, 0.631], ["O", 0.3655, 0.4963, 0.3508], ["O", 0.9233, 0.8469, 0.4318], ["O", 0.1852, 0.097, 0.7428], ["Si", 0.2688, 0.0018, 0.5062], ["O", 0.7455, 0.9014, 0.8042], ["Si", 0.0406, 0.2566, 0.3578], ["O", 0.3386, 0.8202, 0.4227], ["O", 0.6327, 0.9894, 0.3393], ["O", 0.3165, 0.6545, 0.8782], ["Si", 0.8165, 0.77, 0.3889], ["Si", 0.6511, 0.6291, 0.7005], ["Si", 0.7325, 0.6393, 0.5192], ["O", 0.8335, 0.7028, 0.2548], ["Si", 0.6779, 0.2246, 0.8209], ["Al", 0.4901, 0.1626, 0.6401], ["O", 0.9296, 0.1042, 0.3667], ["H", 0.1118, 0.1462, 0.2082], ["H", 0.3728, 0.6653, 0.3113], ["H", 0.7464, 0.4218, 0.2186], ["H", 0.6231, 0.5965, 0.1871], ["H", 0.5312, 0.8164, 0.8962], ["H", 0.8588, 0.5964, 0.8751], ["H", 0.1566, 0.2316, 0.8927], ["H", 0.3281, 0.5802, 0.8877]]}, "definitions": "The barrier for holes is the channel's valence edge less the insulator's, and that for electrons is the insulator's conduction edge less the channel's. By our own rule, the glass's valence edge passes over one filled level for every 20 anions, which in oxides usually puts it 0.2 to 0.7 eV under the highest, and with nitrogen can put it further. Its conduction edge passes over up to as many empty levels that are spread over fewer than ten atoms.", "run_times": ["r²SCAN and HSE06 on the channel in our DFT code, 2 runs (3 to 12 atoms): 10 to 58 s each on 16 vCPUs (AMD EPYC).", "melt, quench and vibrations of the glass with PET-MAD, 6 runs (112 atoms): 2,626 to 3,510 s each on 4 vCPUs (AMD EPYC).", "r²SCAN relaxation of the glass in our DFT code, 6 runs (112 atoms): 91 to 248 s each on 16 vCPUs (AMD EPYC, Intel Xeon).", "levels of the glass in our DFT code, once with HSE06 and twice with dielectric-dependent PBE0, 6 runs (112 atoms): 170 to 353 s each on 16 vCPUs (AMD EPYC, Intel Xeon).", "melt and quench of the film with PET-MAD, 16 runs (152 atoms): 1,633 to 2,027 s each on 4 vCPUs (AMD EPYC).", "relaxation of the sheet on the film with PET-MAD and D3, 16 runs (188 atoms): 135 to 854 s each on 4 vCPUs (AMD EPYC, Intel Xeon).", "r²SCAN+rVV10 relaxation of the stack in our DFT code, 16 runs (188 atoms): 65 to 359 s each on 16 vCPUs (AMD EPYC, Intel Xeon)."]}